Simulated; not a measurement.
{"formula": "KTbS2", "space_group": "R-3m", "property": "point defect", "of": {"defect": "N on S's site"}, "method": {"name": "HSE06 supercell at one k-point, with the atoms held where r²SCAN+rVV10 left them after a search in PBEsol, and corrected for its size", "program": "VASP 6.6.1, with our DFT code for the band gap and the permittivities, and pydefect 0.10.1 for the correction", "known_error": "Only two deep acceptors' levels were checked, which were 0.06 and 0.13 eV deeper than measured; it binds localised holes less deeply than our study in r²SCAN, by up to 2 eV in the widest gaps."}, "notes": ["Charges from +3 to −1 were calculated, in a supercell of 48 atoms whose images lie 11.1 Å apart. There, at one mean-value k-point, away from Γ, VASP relaxed 21 defect structures with PBEsol, and then, with r²SCAN+rVV10, the best at each charge that the defect held. A relaxation stops, often at its first step in the second functional, once it is predicted to gain under 4 meV more in the first or 8 meV in the second, and that gain is counted. One that runs out of steps may have up to 50 meV left. The size correction (after Kumagai and Oba) uses a static permittivity of 7.0 to 13.4 by axis.", "Only the nearest neighbours are listed, so longer bonds may be left out.", "The remaining notes are on the crystal's structure and ground state.", "Tb is calculated as trivalent, with its 4f electrons held in the core, so their moment and levels are left out. Its PAW file is pslibrary's, regenerated with an added f projector that was set by agreement with VASP.", "The gap in r²SCAN+rVV10 is usually too narrow, but the 4f levels that are left out, above all Pr's and Tb's, can really lie inside a wide gap, and make the real one narrower still."], "caution": "Some of these results are doubtful; see the notes after them.", "structure": {"cell": {"a": 4.037, "c": 21.801}, "sites": [["K", "3a", 0, 0, 0], ["Tb", "3b", 0, 0, 0.5], ["S", "6c", 0, 0, 0.2351]], "relaxed_in": "r²SCAN+rVV10", "starting_structure": "a measured one from the Crystallography Open Database"}, "values": {"host_band_gap_eV": 3.2, "stable_charges": null, "transition_levels": [{"charges": "+2/-1", "above_valence_band_eV": null, "below_conduction_band_eV": null}]}, "ground_state": {"method": "r²SCAN+rVV10", "program": "our DFT code", "energy_above_hull_meV_per_atom": 0, "magnetic_order_without_4f_moments": "none"}, "notes_on_the_results": {"notes": ["VASP then ran HSE06 on five of the defect's structures and on the perfect cell, with the atoms held. Those are the states that were stable in r²SCAN or might become so, and the hybrid hasn't tested any other charge. The valence-band top is the perfect cell's highest level, moved by r²SCAN's step from its k-point to the true top, and the gap of 3.2 eV is HSE06's by our DFT code. The 4f electrons of Tb are held in the core, so any band edge, level or trapping that they would bring is left out.", "The study in r²SCAN has these doubts. The closed shell at a charge of +1 came out unstable beside a stable open one, from whose structure it wasn't started. So a lower form or spin of it may have been missed, and its energy and levels aren't settled. The hybrid ran only on its structures, so a level beside a charge of +1 isn't settled here either.", "As the Fermi level rises through the gap, the defect's charge seems to go from +2 to −1. (+2/−1) isn't settled, and came out 0.92 eV above the valence-band top and 2.28 eV below the conduction-band bottom. It takes more than one electron at once (negative U), and there the charge +1 lies 0.08 eV higher and 0 lies 0.10 eV higher.", "Counting from the valence-band top, the study from r²SCAN+rVV10's energies, in the same gap, has (+2/0) at 0.73 eV; (0/−1) at 0.86 eV. That study's energy at a charge of 0 isn't plain r²SCAN's, whose self-interaction tends to spread a carrier. The trapped hole's energy is taken from its orbital, as calculated in the same structure without that carrier. Not all of that study's levels are settled.", "At a charge of −1, it has 3 Tb at 2.23 Å, where S had 3 Tb at 2.77 Å and 3 K at 3.17 Å (of which 3 K are now 3.54 Å away), and lies 0.6 Å off the site. At a charge of +2, with one unpaired electron and 68% of the atoms' spin on one N, it has 1 S at 1.71 Å and 2 Tb at 2.30 Å, where S had 3 Tb at 2.77 Å and 3 K at 3.17 Å (of which 3 K are now 3.80 to 4.89 Å away and 1 Tb is now 3.74 Å away), and lies 1.9 Å off the site.", "With self-interaction taken out, the study in r²SCAN traps a hole 0.86 eV from the valence-band top, at a charge of 0. Methods can differ by half an eV or more on such a carrier, even on one structure.", "HSE06 often makes so wide a gap too narrow, by a few tenths of an eV or, in the widest, by over 2 eV, so levels may lie further from one edge or both than is given, and one just inside the true gap may be missed."]}, "run_times": {"this_property": ["Our DFT code, r²SCAN single point, 2 runs (4 atoms): 6 s (108 k-points) and 8 s (400 k-points) on 4 vCPUs (AMD EPYC).", "Our DFT code, r²SCAN single point with band energies, 3 runs (4 atoms): from 5 s (108 k-points, bands at 8 k-points) to 7 s (196 k-points, bands at 4 k-points) on 4 vCPUs (AMD EPYC), summing to 19 s.", "Our DFT code, HSE06 single point (4 atoms, 108 k-points): 12 s on 16 vCPUs (AMD EPYC).", "Our DFT code, r²SCAN DFPT Γ-point phonons, permittivity and Born charges with their ground state (4 atoms, 108 k-points, 256-point k-mesh for the field's response in a reduced basis, 400-point k-mesh for the sum of the electric susceptibility): 2.7 min on 4 vCPUs (AMD EPYC).", "pydefect, finite-size charge corrections, 33 runs: 2 to 3 s each on 4 vCPUs, summing to 74 s.", "Its runs, timed or not, include those on the perfect crystal, and the semilocal search for the defect's structures."]}}